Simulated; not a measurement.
{"formula": "MgCr2F12", "space_group": "P-1", "property": "effective masses", "method": {"name": "r²SCAN+U+rVV10 without spin–orbit coupling or phonons, as the bare bands' conductivity masses, averaged over each edge's carriers at 300 K", "program": "The DFT code and BoltzTraP2 26.3.1"}, "notes": ["A carrier's mass is the harmonic mean over directions.", "The distance to the next band is the least at one k-point, among the states within 0.1 eV of the edge.", "A density-of-states mass is that of one band with both spins which would hold as many carriers.", "The moments are held in their order, which a real crystal may have lost at 300 K. Another order, even of nearly the same energy, can halve or double a heavy mass.", "Values are capped at 50 mₑ. A heavier mass is only rough, and the interpolation's noise can make it far too light.", "These masses can depend strongly on the U, and with the same U two codes differed by a quarter in one of our tests. Real carriers in such a crystal may hop as small polarons, which are left out.", "Coordinates of k are in the reciprocal axes of the conventional cell.", "The remaining notes are on the crystal's structure and ground state.", "In our tests on five chlorides and bromides, the gap in r²SCAN with a U was up to 1.5 eV too narrow. We have tested no fluoride, whose gap may be several eV too narrow.", "r²SCAN+U+rVV10 can choose the wrong magnetic order, or give one to a crystal that really has none."], "caution": "Some of these results are doubtful; see the notes after them.", "values": {"electron_mass_mₑ": 11, "electron_masses_by_direction_mₑ": {"at 11° from the normal to the ac plane": 6.2, "at 11° from a": 9.4, "at 3° from c": "over 50"}, "electron_mass_within_layers_mₑ": 7.5, "electron_density_of_states_mass_mₑ": 6.6, "effective_density_of_conduction_states_at_300_K_per_cm3": 4.2e+20, "conduction_bottom_at": "zone-boundary point k = (0.5, 0, −0.5)", "distance_to_the_next_conduction_band_of_its_spin_eV": 0.0, "distance_to_the_conduction_bottom_of_the_other_spin_eV": 0.88, "hole_mass_mₑ": 8.4, "hole_masses_by_direction_mₑ": {"at 9° from [110]": 3.9, "at 12° from c": 14, "at 10° from [1−10]": 38}, "hole_mass_within_layers_mₑ": 7.1, "hole_density_of_states_mass_mₑ": 8.1, "effective_density_of_valence_states_at_300_K_per_cm3": 5.8e+20, "valence_top_at": "near k = (0.21, 0.22, −0.33)", "distance_to_the_next_valence_band_of_its_spin_eV": 0.01, "distance_to_the_valence_top_of_the_other_spin_eV": 1.48}, "structure": {"cell": {"a": 4.777, "b": 4.816, "c": 8.798, "alpha": 89.82, "beta": 90.69, "gamma": 119.48}, "sites": [["Mg", "1a", 0, 0, 0], ["Cr", "2i", 0.3391, 0.6636, 0.2623], ["F", "2i", 0.0365, 0.6639, 0.361], ["F", "2i", 0.0452, 0.3469, 0.1343], ["F", "2i", 0.3133, 0.9494, 0.1316], ["F", "2i", 0.356, 0.3095, 0.8711], ["F", "2i", 0.3639, 0.0399, 0.6287], ["F", "2i", 0.3723, 0.3742, 0.3589]], "relaxed_in": "r²SCAN+U+rVV10 (U = 1 eV on Cr)", "starting_structure": "a calculated one from the Alexandria database"}, "ground_state": {"method": "r²SCAN+U+rVV10", "program": "dft", "energy_above_hull_meV_per_atom": 0, "magnetic_order": "ferromagnetic", "kind_of_order_is_decided_in_this_method": false}, "notes_on_the_results": {"notes": ["Electrons, whose edge lies at the zone-boundary point k = (0.5, 0, −0.5): 6.17 mₑ at 11° from the normal to the ac plane, 9.43 at 11° from a and 62 at 3° from c, with a harmonic mean of 10.6. Within the layers the mass runs from 6.17 mₑ at 10° from the normal to the ac plane to 9.46 at 10° from a, with a harmonic mean of 7.47. Their density-of-states mass, that of one band with both spins which would hold as many carriers as all their valleys do, is 6.59 mₑ. At the edge's own wavevector, the next band of its spin lies 0.10 eV higher. Among the states within 0.1 eV of the edge, that vertical distance falls to zero. The other spin's edge lies about 0.88 eV higher.", "The gap of these bands, 0.73 eV, is well under HSE06's, 2.68, but HSE06 can overstate the gaps of such compounds, so either may be the nearer.", "The remaining notes are on the crystal's structure and ground state.", "The magnetic order is undecided, since the lowest states are too close to rank with confidence."], "on_the_method": {"known_error": "We have no test on magnets or on bands as narrow as its electrons' and holes', whose masses depend strongly on the functional and the U, and whose real carriers often hop as small polarons."}}, "run_times": {"this_property": ["r²SCAN+U+rVV10 single point with band energies, 5 runs (15 atoms, 256 k-points, spin-polarised): from 19 s (bands at 1 k-point) to 29 s (bands at 163 k-points) on 16 vCPUs (AMD EPYC), summing to 2.2 min.", "BoltzTraP2, band interpolation and Boltzmann transport (15 atoms, 6 bands, 430 irreducible k-points): 5 s on 4 vCPUs (AMD EPYC).", "Together these used 35 vCPU-minutes."]}}